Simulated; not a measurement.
{"formula": "Sr2TaVO6", "space_group": "I4/m", "property": "phonon spectrum", "method": {"name": "harmonic phonons by finite displacements in r²SCAN+U", "program": "The DFT code for the forces and phonopy 4.13 for the interpolation, with our own scripts for the force constants and sums", "known_error": "In our tests of r²SCAN on magnetic insulators, mostly with a U, the highest optical frequency at Γ, without any longitudinal shift, was typically 1% from the measured one and at worst 35% (17 crystals), and the entropy, which lacks the spins' part, up to 22% too low (4)."}, "notes": ["The force constants are from frozen waves at 8 distinct wavevectors, on a superlattice that is at least 11 Å across.", "Its magnetic state has less symmetry than its space group, as has any distortion that comes with it, which can split modes, and where it makes two kinds of one named point, the softer is listed.", "The LO–TO splitting is from Born charges and ε∞ found by perturbation theory with PBEsol+U, on the crystal as relaxed in PBEsol+U, with a U of 2.4 eV on V, so the longitudinal modes and the highest frequency are less sure than the rest.", "The sums over the modes are given whether or not the crystal survives to each temperature, and leave out anharmonicity, thermal expansion and the spins' part.", "An instability between the calculated wavevectors could be missed, as could a weak one to a uniform strain.", "The Debye temperature is that of a Debye spectrum with the same mean frequency, and can lie far from the usual one, which rests on the sound waves.", "The dispersion's lines are in the reciprocal axes of the conventional cell, and run from Γ up to the wave that doubles the primitive cell. A point with * is interpolated, which is least sure for the lowest branches, and can make a real mode imaginary. At ζ = 0 the longitudinal modes have their shift for that direction. The moments make some equivalent directions unlike. Each line is only one of those, and its indices don't say which.", "Wavevectors q are in the reciprocal axes of the conventional cell.", "The values leave out spin–orbit coupling.", "The remaining notes are on the crystal's structure and ground state.", "In our tests on oxides, the gap in r²SCAN with a U missed measured ones by 0.5 eV on average, and was about as often too wide as too narrow.", "r²SCAN+U can choose the wrong magnetic order, or give one to a crystal that really has none."], "structure": {"cell": {"a": 5.548, "c": 8.092}, "sites": [["Sr", "4d", 0, 0.5, 0.25], ["Ta", "2a", 0, 0, 0], ["V", "2b", 0, 0, 0.5], ["O", "4e", 0, 0, 0.2447], ["O", "8h", 0.2141, 0.286, 0]], "relaxed_in": "r²SCAN+U (U = 1 eV on V)", "starting_structure": "a calculated one from the Materials Project"}, "values": {"has_imaginary_modes": false, "highest_frequency_cm-1": 841, "optical_frequencies_at_gamma_cm-1": [58, 58, 132, 132, 138, 138, 144, 157, 174, 231, 231, 278, 278, 290, 306, 350, 350, 363, 423, 423, 439, 572, 572, 577, 600, 639, 839], "frequencies_at_zone_boundary_cm-1": {"q = (1/2, 1/2, 0)": [60, 92, 96, 102, 106, 133, 138, 142, 153, 169, 237, 253, 268, 270, 292, 310, 319, 331, 344, 350, 406, 407, 450, 478, 543, 554, 566, 638, 775, 812], "q = (1/2, 0, 1/2)": [80, 94, 101, 104, 120, 120, 158, 165, 183, 185, 194, 217, 224, 261, 278, 294, 323, 341, 344, 365, 402, 406, 439, 471, 564, 590, 610, 627, 774, 822], "q = (0, 0, 1)": [88, 88, 99, 99, 111, 131, 140, 140, 157, 205, 219, 219, 262, 262, 262, 274, 274, 319, 353, 353, 401, 401, 463, 481, 560, 563, 563, 604, 750, 831]}, "dispersion_cm-1": {"(ζ, 0, 0)": {"ζ = 0": [0, 0, 0, 58, 58, 132, 138, 138, 144, 146, 157, 174, 231, 263, 278, 290, 306, 328, 350, 363, 423, 423, 433, 439, 572, 577, 600, 639, 737, 839], "ζ = 1/2*": [87, 89, 103, 109, 113, 130, 153, 167, 175, 177, 185, 211, 236, 269, 290, 303, 319, 342, 344, 358, 396, 401, 460, 460, 564, 577, 610, 626, 784, 825], "ζ = 1": [88, 88, 99, 99, 111, 131, 140, 140, 157, 205, 219, 219, 262, 262, 262, 274, 274, 319, 353, 353, 401, 401, 463, 481, 560, 563, 563, 604, 750, 831]}, "(ζ, ζ, 0)": {"ζ = 0": [0, 0, 0, 58, 58, 132, 138, 138, 144, 146, 157, 174, 231, 263, 278, 290, 306, 328, 350, 363, 423, 423, 433, 439, 572, 577, 600, 639, 737, 839], "ζ = 1/4*": [44, 71, 85, 117, 118, 124, 127, 138, 155, 160, 174, 211, 264, 279, 286, 294, 295, 313, 344, 350, 422, 427, 437, 451, 560, 571, 575, 637, 762, 828], "ζ = 1/2": [60, 92, 96, 102, 106, 133, 138, 142, 153, 169, 237, 253, 268, 270, 292, 310, 319, 331, 344, 350, 406, 407, 450, 478, 543, 554, 566, 638, 775, 812]}, "(0, 0, ζ)": {"ζ = 0": [0, 0, 0, 58, 58, 132, 132, 138, 138, 144, 173, 174, 231, 231, 278, 278, 306, 317, 350, 350, 423, 423, 439, 445, 572, 572, 600, 639, 709, 839], "ζ = 1/2*": [63, 65, 111, 112, 114, 128, 132, 134, 156, 162, 163, 193, 239, 239, 279, 289, 289, 312, 343, 343, 418, 418, 452, 462, 567, 567, 602, 604, 734, 833], "ζ = 1": [88, 88, 99, 99, 111, 131, 140, 140, 157, 205, 219, 219, 262, 262, 262, 274, 274, 319, 353, 353, 401, 401, 463, 481, 560, 563, 563, 604, 750, 831]}}, "density_of_states": {"bin_width_cm-1": 50, "percent_of_modes": [0, 8, 15, 12, 7, 10, 10, 7, 5, 5, 0, 8, 5, 0, 0, 3, 3]}, "mean_frequency_cm-1": 326, "mean_frequency_by_element_cm-1": {"Sr": 128, "Ta": 188, "V": 312, "O": 417}, "debye_temperature_of_the_mean_frequency_K": 625, "widest_gap_cm-1": 62, "branch_groups": [{"branches": 24, "range_cm-1": [0, 481], "kinetic_energy_percent": {"O": 50, "Sr": 25, "V": 12, "Ta": 12}}, {"branches": 4, "range_cm-1": [543, 648], "kinetic_energy_percent": {"O": 99}}, {"branches": 1, "range_cm-1": [709, 785], "kinetic_energy_percent": {"O": 96}}, {"branches": 1, "range_cm-1": [808, 841], "kinetic_energy_percent": {"O": 98}}], "zero_point_energy_meV_per_atom": 60.6, "vibrational_free_energy_meV_per_atom": {"50 K": 60, "100 K": 59, "200 K": 48, "298 K": 29, "600 K": -65, "1000 K": -246}, "vibrational_entropy_J_per_K_mol_atoms": {"50 K": 1.5, "100 K": 5.8, "200 K": 14.6, "298 K": 21.9, "600 K": 37.1, "1000 K": 49.3}, "isochoric_heat_capacity_J_per_K_mol_atoms": {"50 K": 3.6, "100 K": 9.2, "200 K": 16.3, "298 K": 19.8, "600 K": 23.3, "1000 K": 24.3}, "isochoric_specific_heat_at_298_K_J_per_g_K": 0.394, "mean_on_site_force_constant_N_per_m": {"Sr": 99, "Ta": 517, "V": 324, "O": 200}, "rms_displacement_along_one_axis_at_298_K_Å": {"Sr": 0.083, "Ta": 0.052, "V": 0.055, "O": 0.087}, "rms_displacement_along_one_axis_at_0_K_Å": {"Sr": 0.041, "Ta": 0.026, "V": 0.035, "O": 0.058}, "rms_displacement_by_axis_at_298_K_Å": {"Sr": {"c": 0.082, "perpendicular to c": 0.084}, "Ta": {"c": 0.052, "perpendicular to c": 0.052}, "V": {"c": 0.054, "perpendicular to c": 0.055}, "O": {"c": 0.089, "perpendicular to c": 0.086}}}, "ground_state": {"method": "r²SCAN+U", "program": "dft", "energy_above_hull_meV_per_atom": 0, "magnetic_order": "antiferromagnetic"}, "notes_on_the_results": {"notes": ["The optical frequencies at Γ are without the shift of the longitudinal modes, which takes none above the highest.", "The zone's boundary is listed only where a wave doubles the cell. The softest mode there has 69% of its kinetic energy on O and 31% on Sr. O moves furthest.", "The forces are those of its calculated antiferromagnetic order at 0 K."]}, "run_times": {"this_property": ["r²SCAN+U single point, 151 runs (spin-polarised): from 28 s (20 atoms, 240 k-points) to 3.4 min (40 atoms, 120 k-points) on 16 vCPUs (AMD EPYC), summing to 4.9 h.", "PBEsol+U single point, 4 runs (20 atoms, spin-polarised): from 10 s (24 k-points, light settings) to 23 s (36 k-points) on 4 vCPUs (AMD EPYC), summing to 63 s.", "PBEsol+U single point (20 atoms, 192 k-points, spin-polarised): 22 s on 16 vCPUs (AMD EPYC).", "PBEsol+U search for the lowest filling of the orbitals, 2 runs (20 atoms, 12 k-points, spin-polarised, light settings): 8 to 49 s each on 4 vCPUs (AMD EPYC).", "PBEsol+U relaxation, 2 runs (20 atoms, spin-polarised): 19 s (150 k-points, 2 steps) and 34 s (72 k-points, 8 steps) on 16 vCPUs (AMD EPYC).", "PBEsol+U single point with band energies, 2 runs (20 atoms, 150 k-points, spin-polarised): 22 s (bands at 74 k-points) and 33 s (bands at 275 k-points) on 16 vCPUs (AMD EPYC).", "PBEsol+U DFPT permittivity and Born charges with their ground state (20 atoms, 150 k-points, further k-points of its own for the field's response, spin-polarised): 3.8 min on 16 vCPUs (AMD EPYC).", "phonopy, phonon spectrum and thermal properties from given force constants (10 atoms): 6 s on 4 vCPUs (AMD EPYC).", "phonopy, phonon density of states from given force constants (10 atoms): 4 s on 4 vCPUs (AMD EPYC).", "phonopy, phonon dispersion from given force constants (10 atoms): 1 s on 4 vCPUs (AMD EPYC).", "Together these used 81 vCPU-hours."]}}